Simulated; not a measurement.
{"defect": "a vacancy of Ga", "place": "6.1 Å into the GaN from interface 1, the Ga face, (0001), of GaN under Al₂SiO₅", "stack": "Al₂SiO₅ on GaN(0001)", "series": ["the Ga vacancy in a stack of Al₂SiO₅ on GaN(0001), by its depth at interface 1, the Ga face, (0001), of GaN under Al₂SiO₅"], "model": "The clean cell has 275 atoms and is 11.5 × 11.5 Å in the plane. It repeats 13 Å of GaN and 11 Å of amorphous Al₂SiO₅, with no vacuum. The cell is a periodic stack of 13 Å of GaN(0001), at its own r²SCAN lattice in the plane, and 11 Å of amorphous Al₂SiO₅, of about 2.8 g/cm³. The channel's two faces have 14 Ga–O, 7 N–Al, 5 N–Si, 3 N–H and 1 Ga–H bonds. The film has just enough oxygen to close every shell. The learned potentials NEP89 and PET-MAD melted the film and cooled it over about 110 ps, with restraints that kept the faces' chosen bonds, the layers and a small dipole, and kept it from crystallising. It was chosen from several such quenches for a clean gap and a weak field in the channel, in r²SCAN. r²SCAN made and undid 12 defects in it, to let it settle, and relaxed its atoms and its period. A real interface has many local structures, and this is only one model.", "method": "Plane-wave PAW DFT in our DFT code, with waves that fade out about a cutoff of 510 eV and end at 561, the one k-point (¼, ¼, ¼) and 0.01 eV of Gaussian smearing. The meta-GGA r²SCAN and the screened hybrid HSE06 each relaxed all the atoms, at a fixed lattice. The learned potential PET-MAD, which knows no charge, relaxed 86 starts near this site and proposed 32 forms. Rough neutral single points, and then the relaxed states' orbitals, suggested which charges could be stable with the Fermi level between about -0.2 and 3.5 eV on HSE06's scale below. No charge past ±4 was tried, nor past ±2 in a cell that differs from the clean one only by an O atom or an added H. r²SCAN relaxed the likeliest forms, and some that were built by rule, with the charge +4, +3, +2, +1, 0, −1, −2 or −3. In each charge that it held, it also relaxed any new form among the lowest two that another learned potential found from those forms and 32 or more distortions. That search had two rounds, whose starts and forms are counted together, repeats included. The second had more and other distortions, and handed up to twice as many forms to r²SCAN. HSE06 relaxed the lowest of them and further starts, with the charge +4, +3, +2, +1, 0, −1, −2 or −3. Each charge's lowest state was then solved again, in every functional, with a free spin and a search for lower electronic states. A charge counts only if it stays at the defect. Its periodic images are removed by this study's own solution of Komsa and Pasquarello's model, with a Gaussian charge and a fitted dipole between layers of calculated permittivity, lined up at the far atoms. As a check, HSE06 relaxed each state again in a cell of twice the area, without that search. A layer's band edges are calculated apart, in the same functional on a k-mesh, and lined up by the potential at its inner atoms. They are the bulk material's, and lack a thin layer's confinement, though a monolayer's are those of the lone sheet. A crystal's have r²SCAN's shift from spin–orbit coupling, which nothing else has, and a glass's lie in the tails of its bands. No energy has vibrations or temperature.", "known_errors": "Against 10 measured levels of dangling bonds at Si and SiC under SiO₂, HSE06 was 0.58 eV off on average (28% of the gap). That failed our check, as it did no better between like cases than predicting no change. On Si its +1/0 levels were on average 0.31 eV too low (28%), and its 0/−1 levels 0.13 eV too high (12%). On SiC those of a C adatom over a second-layer C, which may not be the measured centre, were 2.01 eV too high (62%). On the hollow site, which was tried afterwards, its +1/0 level was 0.43 eV too low (13%), and its 0/−1 level 0.92 eV too high (28%). Against 46 measured levels of main-group defects in bulk crystals, placed in the middle of such stacks' channels, HSE06 gave a value for 43, and was 0.13 eV off on average (7% of the gap). That missed our marks, but beat predicting no change between like cases. Against 24 measured levels of transition metals placed likewise, HSE06 was 0.18 eV off on average (13% of the gap). That passed our check. Against 9 measured levels in insulators, which are less surely assigned, HSE06 gave a value for 7, and was 0.54 eV off on average (8% of the insulator's calculated gap), mostly too low. That missed our marks, but beat predicting no change between like cases. Against 36 measured valence offsets at insulators, HSE06 was 0.73 eV off on average (36% of their size), mostly too low. That missed our marks, but beat predicting no change between like cases. HSE06's isotropic hyperfine couplings were a median of 22% from 9 measured ones. That missed our marks, but beat predicting no change between like cases. A 4×4 k-mesh moved r²SCAN's formation energies of seven defects by up to 0.03 eV (about 1%) in a stack on Si that is 12 Å wide, and a Si vacancy's by 0.18 eV (about 5%) in one of 11 Å. The search for forms had one round unless the method says two, and it can miss a lower one, above all in a glass. After one round, a harder search put some charge over 0.1 eV lower in r²SCAN in 18 of 70 random defects, by 0.55 eV on average (19% of those formation energies) and up to 1.3. After two, a third round did so in 8 of 50 others, by 0.47 eV on average (23% of those formation energies) and up to 1.0. A state with fewer than two unpaired electrons had our DFT code's light search for lower electronic states, and its standard one lowered none of 180 such states. In 139 defects, VASP's r²SCAN levels on the same structures differed by 0.02 eV on average (0.8% of the first layer's HSE06 gap).", "notes": ["In HSE06's charge +4, +3 and +2 a neighbouring N has moved into the vacant site and left its own, which makes another defect. So a level between such a charge and another joins two different defects.", "A cell of twice the area moves HSE06's energy of charge +4 by +0.20 eV and +3 by +0.17 eV, so the values aren't converged to better than that.", "HSE06's charge +1 has opposed spins, and is a broken-symmetry state."], "conventions": "Edges, levels and orbitals count from each functional's own valence edge of GaN, where that layer comes nearest to the defect. A formation energy has the Fermi level there, and exchanges atoms with α-Ga. A solid element has its r²SCAN structure, a dense k-mesh, and no spin unless it's Cr, Mn, Fe, Co or Ni. A hybrid's energy for a metal is a doubtful zero, as the program often warned there of an unstable state, and its search lowered Co and Ni by 0.1 to 0.3 eV an atom. Atoms keep their numbers in the clean stack. The near atoms' places count from the defect's centre, with z across the layers. Each is at its periodic image nearest that, so a bond may cross the cell's edge. An IAO charge is an atom's charge in our DFT code's intrinsic atomic orbitals. A distortion includes any shift of whole layers against each other, which so small a cell can exaggerate.", "the_site_in_the_clean_stack_in_HSE06": {"atoms": [{"atom": "Ga77", "bonds_angstrom": ["N 1.945", "N 1.946", "N 1.950", "N 1.969"], "bond_angles_degrees": [108.1, 109.6, 109.7, 109.8, 109.8, 109.9], "iao_charge": 0.86}], "distances_between_its_neighbours_angstrom": [3.17, 3.18, 3.18, 3.19, 3.2, 3.2]}, "band_edges_eV": {"HSE06": {"GaN": {"valence": 0.0, "conduction": 3.21}, "amorphous Al₂SiO₅": {"valence": -0.78, "conduction": 4.93}}, "HISS": {"GaN": {"valence": 0.0, "conduction": 4.06}, "amorphous Al₂SiO₅": {"valence": -1.04, "conduction": 5.72}}, "TASK": {"GaN": {"valence": 0.0, "conduction": 3.11}, "amorphous Al₂SiO₅": {"valence": -0.62, "conduction": 5.9}}, "r²SCAN": {"GaN": {"valence": 0.0, "conduction": 2.36}, "amorphous Al₂SiO₅": {"valence": -0.52, "conduction": 4.09}}, "G₀W₀ from HSE06, in the bulk crystal, on HSE06's scale, with no like correction to the defect's levels": {"known_error": "G₀W₀'s edges aren't shown to be better than the hybrids'. It has no vertex terms or vibrations, its gap of Si is 1.41 eV, or 26% over the 1.12 measured at room temperature, and a start from r²SCAN made seven crystals' gaps 6 to 15% narrower.", "GaN": {"valence": -0.8, "conduction": 3.11}}}, "lowest held charges as the Fermi level rises through the gap of GaN": {"HSE06": ["+4", "+3", "0", "−1", "−2", "−3"], "HISS": ["+4", "+3", "+1", "0", "−1", "−2", "−3"], "TASK": ["+3", "0", "−1", "−2", "−3"], "r²SCAN": ["+3", "0", "−1", "−2", "−3"]}, "charge_transition_levels": [{"charges": "+4/+3", "eV": {"HSE06": 0.09, "HISS": 0.52, "TASK": -0.47, "r²SCAN": -0.41}, "against GaN": {"in the gap": ["HSE06", "HISS"], "under the valence edge": ["TASK", "r²SCAN"]}, "in_HSE06": {"both_charges_can_be_the_lowest": true, "mass_weighted_distortion_angstrom_root_u": 2.2, "from the edges of GaN, eV": {"over_valence": 0.09, "under_conduction": 3.12}, "from the edges of amorphous Al₂SiO₅, eV": {"over_valence": 0.88, "under_conduction": 4.84}, "at the fixed atoms of charge +4": {"vertical_level_eV": 0.8, "relaxation_energy_eV": 0.71}, "at the fixed atoms of charge +3": {"vertical_level_eV": -0.6, "relaxation_energy_eV": 0.7}, "eV in a cell of twice the area": 0.07}}, {"charges": "+3/+2", "eV": {"HSE06": 1.05, "HISS": 1.36, "TASK": 0.5, "r²SCAN": 0.46}, "against GaN": {"in the gap": ["HSE06", "HISS", "TASK", "r²SCAN"]}, "in_HSE06": {"both_charges_can_be_the_lowest": false, "mass_weighted_distortion_angstrom_root_u": 4.8, "note": "The two charges differ in their bonds, so the distortion and any relaxation energy include that rebonding, which may have a barrier.", "from the edges of GaN, eV": {"over_valence": 1.05, "under_conduction": 2.16}, "from the edges of amorphous Al₂SiO₅, eV": {"over_valence": 1.84, "under_conduction": 3.88}, "at the fixed atoms of charge +3": {"vertical_level_eV": 2.13, "relaxation_energy_eV": 1.08}, "at the fixed atoms of charge +2": {"vertical_level_eV": -0.03, "relaxation_energy_eV": 1.08}, "eV in a cell of twice the area": 1.01}}, {"charges": "+3/0", "eV": {"HSE06": 0.9, "HISS": 1.1, "TASK": 0.17, "r²SCAN": 0.17}, "against GaN": {"in the gap": ["HSE06", "HISS", "TASK", "r²SCAN"]}, "in_HSE06": {"both_charges_can_be_the_lowest": true, "mass_weighted_distortion_angstrom_root_u": 12.4, "note": "The two charges differ in their bonds, so the distortion and any relaxation energy include that rebonding, which may have a barrier.", "from the edges of GaN, eV": {"over_valence": 0.9, "under_conduction": 2.31}, "from the edges of amorphous Al₂SiO₅, eV": {"over_valence": 1.69, "under_conduction": 4.03}, "eV in a cell of twice the area": 0.84}}, {"charges": "+2/+1", "eV": {"HSE06": 0.97, "HISS": 0.72, "TASK": -0.02, "r²SCAN": -0.01}, "against GaN": {"in the gap": ["HSE06", "HISS"], "under the valence edge": ["TASK", "r²SCAN"]}, "in_HSE06": {"both_charges_can_be_the_lowest": false, "mass_weighted_distortion_angstrom_root_u": 11.7, "note": "The two charges differ in their bonds, so the distortion and any relaxation energy include that rebonding, which may have a barrier.", "from the edges of GaN, eV": {"over_valence": 0.97, "under_conduction": 2.24}, "from the edges of amorphous Al₂SiO₅, eV": {"over_valence": 1.75, "under_conduction": 3.96}, "at the fixed atoms of charge +2": {"vertical_level_eV": 2.66, "relaxation_energy_eV": 1.7}, "eV in a cell of twice the area": 0.84}}, {"charges": "+1/0", "eV": {"HSE06": 0.69, "HISS": 1.21, "TASK": 0.04, "r²SCAN": 0.05}, "against GaN": {"in the gap": ["HSE06", "HISS", "TASK", "r²SCAN"]}, "in_HSE06": {"both_charges_can_be_the_lowest": false, "mass_weighted_distortion_angstrom_root_u": 1.9, "from the edges of GaN, eV": {"over_valence": 0.69, "under_conduction": 2.52}, "from the edges of amorphous Al₂SiO₅, eV": {"over_valence": 1.47, "under_conduction": 4.24}, "at the fixed atoms of charge +1": {"vertical_level_eV": 1.09, "relaxation_energy_eV": 0.41}, "at the fixed atoms of charge 0": {"vertical_level_eV": 0.16, "relaxation_energy_eV": 0.53}, "eV in a cell of twice the area": 0.68}}, {"charges": "0/−1", "eV": {"HSE06": 1.31, "HISS": 1.74, "TASK": 0.77, "r²SCAN": 0.85}, "against GaN": {"in the gap": ["HSE06", "HISS", "TASK", "r²SCAN"]}, "in_HSE06": {"both_charges_can_be_the_lowest": true, "mass_weighted_distortion_angstrom_root_u": 1.9, "from the edges of GaN, eV": {"over_valence": 1.31, "under_conduction": 1.9}, "from the edges of amorphous Al₂SiO₅, eV": {"over_valence": 2.09, "under_conduction": 3.62}, "at the fixed atoms of charge 0": {"vertical_level_eV": 1.82, "relaxation_energy_eV": 0.51}, "at the fixed atoms of charge −1": {"vertical_level_eV": 0.8, "relaxation_energy_eV": 0.5}, "eV in a cell of twice the area": 1.34}}, {"charges": "−1/−2", "eV": {"HSE06": 1.75, "HISS": 2.22, "TASK": 1.22, "r²SCAN": 1.26}, "against GaN": {"in the gap": ["HSE06", "HISS", "TASK", "r²SCAN"]}, "in_HSE06": {"both_charges_can_be_the_lowest": true, "mass_weighted_distortion_angstrom_root_u": 2.1, "from the edges of GaN, eV": {"over_valence": 1.75, "under_conduction": 1.46}, "from the edges of amorphous Al₂SiO₅, eV": {"over_valence": 2.54, "under_conduction": 3.18}, "at the fixed atoms of charge −1": {"vertical_level_eV": 2.4, "relaxation_energy_eV": 0.65}, "at the fixed atoms of charge −2": {"vertical_level_eV": 1.17, "relaxation_energy_eV": 0.58}, "eV in a cell of twice the area": 1.81}}, {"charges": "−2/−3", "eV": {"HSE06": 2.15, "HISS": 2.62, "TASK": 1.64, "r²SCAN": 1.67}, "against GaN": {"in the gap": ["HSE06", "HISS", "TASK", "r²SCAN"]}, "in_HSE06": {"both_charges_can_be_the_lowest": true, "mass_weighted_distortion_angstrom_root_u": 2.1, "from the edges of GaN, eV": {"over_valence": 2.15, "under_conduction": 1.06}, "from the edges of amorphous Al₂SiO₅, eV": {"over_valence": 2.93, "under_conduction": 2.78}, "at the fixed atoms of charge −2": {"vertical_level_eV": 2.88, "relaxation_energy_eV": 0.73}, "at the fixed atoms of charge −3": {"vertical_level_eV": 1.6, "relaxation_energy_eV": 0.55}, "eV in a cell of twice the area": 2.17}}], "U = E(q+1) + E(q−1) − 2E(q), in eV, by q": {"+3": {"HSE06": 0.96, "HISS": 0.84, "TASK": 0.97, "r²SCAN": 0.87}, "+2": {"HSE06": -0.09, "HISS": -0.64, "TASK": -0.52, "r²SCAN": -0.47}, "+1": {"HSE06": -0.28, "HISS": 0.49, "TASK": 0.06, "r²SCAN": 0.06}, "0": {"HSE06": 0.62, "HISS": 0.53, "TASK": 0.73, "r²SCAN": 0.8}, "−1": {"HSE06": 0.45, "HISS": 0.48, "TASK": 0.44, "r²SCAN": 0.41}, "−2": {"HSE06": 0.39, "HISS": 0.4, "TASK": 0.43, "r²SCAN": 0.41}}, "charge_states": [{"charge": "+4", "formation_energy_eV": {"HSE06": 5.03, "HISS": 4.14, "r²SCAN": 7.35}, "in_HSE06": {"net_spin_moment_mu_B": 1, "atoms": [{"atom": "N63", "bonds_angstrom": {"N92": 1.26, "N61": 1.389}, "bond_angles_degrees": [120.3], "iao_charge": 0.07, "iao_charge_in_the_clean_stack": -0.85}, {"atom": "N61", "bonds_angstrom": {"N63": 1.389, "Ga88": 2.056, "Ga76": 2.06, "Ga46": 2.123}, "bond_angles_degrees": [99.0, 100.9, 102.5, 107.3, 120.4, 123.6], "iao_charge": -0.51, "iao_charge_in_the_clean_stack": -0.86}, {"atom": "N62", "bonds_angstrom": {"Ga80": 1.91, "Ga83": 1.93, "Ga47": 1.949}, "bond_angles_degrees": [114.1, 116.1, 117.2], "iao_charge": -0.58, "iao_charge_in_the_clean_stack": -0.85}, {"atom": "N92", "bonds_angstrom": {"N63": 1.26, "Ga106": 2.032, "Ga108": 2.137}, "bond_angles_degrees": [109.0, 117.1, 119.2], "iao_charge": -0.35, "iao_charge_in_the_clean_stack": -0.85}, {"atom": "Ga48", "bonds_angstrom": {"N36": 1.868, "N33": 1.885, "N32": 1.891, "N3": 2.321}, "bond_angles_degrees": [90.3, 90.3, 91.4, 118.8, 120.5, 120.7], "iao_charge": 0.91, "iao_charge_in_the_clean_stack": 0.86}, {"atom": "Ga78", "bonds_angstrom": {"N73": 1.859, "N64": 1.863, "N93": 1.868}, "bond_angles_degrees": [116.1, 116.6, 119.6], "iao_charge": 0.91, "iao_charge_in_the_clean_stack": 0.86}, {"atom": "Ga81", "bonds_angstrom": {"N68": 1.859, "N67": 1.864, "N96": 1.879}, "bond_angles_degrees": [117.2, 117.2, 119.5], "iao_charge": 0.92, "iao_charge_in_the_clean_stack": 0.86}, {"atom": "Ga107", "bonds_angstrom": {"N98": 1.864, "N95": 1.878, "N122": 1.878}, "bond_angles_degrees": [116.5, 118.6, 118.7], "iao_charge": 0.91, "iao_charge_in_the_clean_stack": 0.85}], "distances_across_the_defect_angstrom": {"N63–N92": 1.26, "N63–N61": 1.39, "N61–N92": 2.3, "N63–N62": 2.93, "N61–N62": 3.33, "N62–N92": 3.42}, "new_bonds_angstrom": {"N3–Ga48": 2.32, "N61–N63": 1.39, "N63–N92": 1.26}, "broken_bonds_angstrom": {"Ga48–N63": 3.97, "N63–Ga78": 3.09, "N63–Ga81": 3.79, "N92–Ga107": 2.93}, "largest_move_of_a_host_atom_angstrom": {"within 5 Å": 2.04, "beyond": 0.14}, "hirshfeld_spins": {"N62": 0.76}, "hyperfine_couplings_MHz": [{"atom": "Ga80", "isotope": "Ga-69", "isotropic": -117.0, "principal_values": [-119.2, -116.9, -114.8]}, {"atom": "Ga83", "isotope": "Ga-69", "isotropic": -113.7, "principal_values": [-115.8, -113.8, -111.3]}, {"atom": "N62", "isotope": "N-14", "isotropic": 33.5, "principal_values": [-5.8, -5.7, 112.1]}, {"atom": "Ga47", "isotope": "Ga-69", "isotropic": -95.3, "principal_values": [-100.5, -96.8, -88.5]}], "localised_orbitals": [{"eV": 0.69, "spin": "down", "filling": 0.0, "share_on_the_near_atoms": 0.83, "largest_shares": {"N62": 0.65}}, {"eV": 1.52, "spin": "up", "filling": 0.0, "share_on_the_near_atoms": 0.8, "largest_shares": {"N63": 0.3, "N92": 0.21, "N61": 0.07, "Ga78": 0.06}}, {"eV": 1.56, "spin": "down", "filling": 0.0, "share_on_the_near_atoms": 0.79, "largest_shares": {"N63": 0.28, "N92": 0.19, "Ga78": 0.06, "N61": 0.06}}], "included_correction_for_periodic_images_eV": 1.52, "near_atoms_angstrom": {"N63": [-0.61, 0.27, 0.24], "N92": [-0.47, 0.17, 1.48], "N61": [-1.62, -0.42, -0.41], "N62": [1.52, -1.47, -0.77], "Ga46": [-1.71, -0.45, -2.53], "Ga108": [0.39, 1.84, 2.51], "Ga76": [-2.2, -2.33, 0.09], "N32": [0.02, -0.03, -3.21], "Ga80": [3.13, -0.76, -0.03], "Ga83": [0.88, -3.12, 0.02], "Ga47": [1.38, -1.29, -2.7], "Ga88": [-3.2, 0.84, 0.02], "Ga106": [-2.0, -0.57, 2.6], "Ga81": [2.53, 2.38, 0.03], "Ga107": [1.55, -1.55, 2.72], "Ga78": [-1.16, 3.31, 0.08], "N96": [2.14, 2.27, 1.87], "N95": [3.05, -0.76, 1.91], "N67": [3.53, 1.0, -0.72], "N93": [-0.94, 3.08, 1.92], "Ga48": [0.45, 1.81, -3.27], "N98": [0.84, -3.1, 1.97], "N73": [-2.69, 2.56, -0.67], "N33": [-0.9, 3.12, -3.24], "N36": [2.25, 2.31, -3.28], "N68": [2.62, 4.09, -0.71], "N64": [-0.45, 4.87, -0.65], "N122": [1.31, -1.33, 4.57], "N3": [0.39, 1.77, -5.59]}}, "change of HSE06's formation energy in a cell of twice the area, eV": 0.2, "higher_forms_without_the_electronic_search": {"HSE06": [{"eV_higher": 0.19, "net_spin_moment_mu_B": 1, "new_bonds_angstrom": {"N3–Ga48": 2.33, "N62–N92": 1.39, "N63–N92": 1.26, "N63–Ga107": 2.04, "N63–Ga108": 2.15, "Al231–O256": 2.22}, "broken_bonds_angstrom": {"Ga48–N63": 5.1, "N63–Ga78": 3.99, "N63–Ga81": 3.52, "N92–Ga106": 3.75, "N92–Ga107": 2.88, "N92–Ga108": 2.95}}], "r²SCAN": [{"eV_higher": 0.18, "net_spin_moment_mu_B": 1, "new_bonds_angstrom": {"N62–N92": 1.4, "N63–N92": 1.28, "N63–Ga107": 2.04, "N63–Ga108": 2.15}, "broken_bonds_angstrom": {"Ga48–N63": 5.08, "N63–Ga78": 3.98, "N63–Ga81": 3.53, "N92–Ga106": 3.71, "N92–Ga107": 2.88, "N92–Ga108": 2.94}}, {"eV_higher": 0.22, "net_spin_moment_mu_B": 1, "new_bonds_angstrom": {"N3–Ga48": 2.33, "N61–N63": 1.45, "N62–N63": 1.45, "N63–N92": 1.45}, "broken_bonds_angstrom": {"Ga48–N63": 4.14, "N63–Ga78": 3.86, "N63–Ga81": 3.9}}, {"eV_higher": 0.43, "net_spin_moment_mu_B": 1, "new_bonds_angstrom": {"N61–N62": 1.46, "N62–N63": 1.45, "N62–N92": 1.45}, "broken_bonds_angstrom": {"Ga47–N62": 3.99, "N62–Ga80": 3.88, "N62–Ga83": 3.91}}]}}, {"charge": "+3", "formation_energy_eV": {"HSE06": 5.12, "HISS": 4.66, "r²SCAN": 6.95}, "in_HSE06": {"net_spin_moment_mu_B": 0, "atoms": [{"atom": "N63", "bonds_angstrom": {"N92": 1.261, "N61": 1.394}, "bond_angles_degrees": [119.9], "iao_charge": 0.1, "iao_charge_in_the_clean_stack": -0.85}, {"atom": "N61", "bonds_angstrom": {"N63": 1.394, "Ga88": 2.034, "Ga76": 2.056, "Ga46": 2.117}, "bond_angles_degrees": [98.4, 101.6, 101.9, 108.3, 120.0, 124.0], "iao_charge": -0.51, "iao_charge_in_the_clean_stack": -0.86}, {"atom": "N62", "bonds_angstrom": {"Ga80": 1.845, "Ga83": 1.862, "Ga47": 1.873}, "bond_angles_degrees": [110.2, 112.0, 112.6], "iao_charge": -0.92, "iao_charge_in_the_clean_stack": -0.85}, {"atom": "N92", "bonds_angstrom": {"N63": 1.261, "Ga106": 2.019, "Ga108": 2.101}, "bond_angles_degrees": [110.3, 116.3, 118.8], "iao_charge": -0.36, "iao_charge_in_the_clean_stack": -0.85}, {"atom": "Ga48", "bonds_angstrom": {"N36": 1.87, "N32": 1.881, "N33": 1.89}, "bond_angles_degrees": [119.3, 119.8, 120.9], "iao_charge": 0.91, "iao_charge_in_the_clean_stack": 0.86}, {"atom": "Ga78", "bonds_angstrom": {"N73": 1.859, "N64": 1.862, "N93": 1.87}, "bond_angles_degrees": [115.6, 116.5, 119.4], "iao_charge": 0.9, "iao_charge_in_the_clean_stack": 0.86}, {"atom": "Ga81", "bonds_angstrom": {"N67": 1.859, "N68": 1.863, "N96": 1.883}, "bond_angles_degrees": [116.1, 117.6, 119.7], "iao_charge": 0.92, "iao_charge_in_the_clean_stack": 0.86}, {"atom": "Ga107", "bonds_angstrom": {"N98": 1.86, "N95": 1.873, "N122": 1.893}, "bond_angles_degrees": [115.9, 118.0, 119.2], "iao_charge": 0.91, "iao_charge_in_the_clean_stack": 0.85}], "distances_across_the_defect_angstrom": {"N63–N92": 1.26, "N63–N61": 1.39, "N61–N92": 2.3, "N63–N62": 2.8, "N61–N62": 3.2, "N62–N92": 3.28}, "new_bonds_angstrom": {"N61–N63": 1.39, "N63–N92": 1.26}, "broken_bonds_angstrom": {"Ga48–N63": 3.94, "N63–Ga78": 3.03, "N63–Ga81": 3.77, "N92–Ga107": 2.93}, "largest_move_of_a_host_atom_angstrom": {"within 5 Å": 2.03, "beyond": 0.12}, "localised_orbitals": [{"eV": -0.43, "spin": "both", "filling": 1.0, "share_on_the_near_atoms": 0.74, "largest_shares": {"N62": 0.58}}, {"eV": 1.92, "spin": "both", "filling": 0.0, "share_on_the_near_atoms": 0.78, "largest_shares": {"N63": 0.29, "N92": 0.19, "Ga78": 0.07, "N61": 0.06}}, {"eV": 2.33, "spin": "both", "filling": 0.0, "share_on_the_near_atoms": 0.58, "largest_shares": {"Ga81": 0.19, "Ga78": 0.13, "N63": 0.1, "Ga48": 0.06}}], "included_correction_for_periodic_images_eV": 0.82, "near_atoms_angstrom": {"N63": [-0.63, 0.31, 0.25], "N92": [-0.48, 0.19, 1.5], "N61": [-1.63, -0.4, -0.4], "N62": [1.4, -1.35, -0.71], "Ga46": [-1.7, -0.45, -2.52], "Ga108": [0.38, 1.83, 2.49], "Ga80": [3.04, -0.8, -0.07], "Ga83": [0.92, -3.02, -0.03], "Ga76": [-2.18, -2.32, 0.08], "Ga47": [1.38, -1.3, -2.58], "N32": [0.02, -0.03, -3.22], "Ga88": [-3.2, 0.83, 0.02], "Ga106": [-1.99, -0.58, 2.59], "Ga81": [2.53, 2.36, 0.03], "Ga107": [1.55, -1.54, 2.69], "Ga78": [-1.16, 3.3, 0.08], "N96": [2.14, 2.26, 1.87], "N95": [3.06, -0.76, 1.91], "Ga48": [0.46, 1.8, -3.23], "N67": [3.54, 0.99, -0.72], "N93": [-0.94, 3.09, 1.92], "N98": [0.85, -3.11, 1.96], "N73": [-2.7, 2.56, -0.67], "N33": [-0.89, 3.12, -3.24], "N36": [2.26, 2.31, -3.27], "N68": [2.62, 4.07, -0.7], "N64": [-0.45, 4.86, -0.65], "N122": [1.31, -1.32, 4.56]}}, "change of HSE06's formation energy in a cell of twice the area, eV": 0.17, "higher_forms_without_the_electronic_search": {"HSE06": [{"eV_higher": 0.17, "net_spin_moment_mu_B": 0, "new_bonds_angstrom": {"N3–Ga48": 2.35, "N61–N63": 1.53, "N62–N63": 1.54, "N63–N92": 1.55}, "broken_bonds_angstrom": {"Ga48–N63": 3.91, "N63–Ga78": 3.62, "N63–Ga81": 3.67}}], "r²SCAN": [{"eV_higher": 0.2, "net_spin_moment_mu_B": 0, "new_bonds_angstrom": {"N61–N63": 1.55, "N62–N63": 1.56, "N63–N92": 1.6}, "broken_bonds_angstrom": {"Ga48–N63": 3.86, "N63–Ga78": 3.59, "N63–Ga81": 3.64}}, {"eV_higher": 0.24, "net_spin_moment_mu_B": 0, "new_bonds_angstrom": {"N61–N63": 1.18}, "broken_bonds_angstrom": {"Ga46–N61": 2.38, "Ga48–N63": 3.64, "N63–Ga78": 3.36, "N63–Ga81": 3.79}}, {"eV_higher": 0.47, "net_spin_moment_mu_B": 0, "new_bonds_angstrom": {"N61–N62": 1.41, "N62–N63": 1.39, "N62–N92": 1.31}, "broken_bonds_angstrom": {"Ga47–N62": 3.83, "N62–Ga80": 3.71, "N62–Ga83": 3.75, "N92–Ga107": 2.83}}, {"eV_higher": 0.62, "net_spin_moment_mu_B": 0, "new_bonds_angstrom": {"N61–N62": 1.41, "N61–N63": 1.39, "N61–N92": 1.32}, "broken_bonds_angstrom": {"Ga46–N61": 3.72, "N61–Ga76": 3.75, "N61–Ga88": 3.68, "N92–Ga106": 2.76}}, {"eV_higher": 0.77, "net_spin_moment_mu_B": 0, "new_bonds_angstrom": {"N61–N92": 1.39, "N62–N92": 1.38, "N63–N92": 1.34}, "broken_bonds_angstrom": {"N92–Ga106": 3.62, "N92–Ga107": 3.63, "N92–Ga108": 3.62}}]}}, {"charge": "+2", "formation_energy_eV": {"HSE06": 6.18, "HISS": 6.02, "r²SCAN": 7.41}, "in_HSE06": {"net_spin_moment_mu_B": 1, "atoms": [{"atom": "N63", "bonds_angstrom": {"N92": 1.429, "N61": 1.44}, "bond_angles_degrees": [118.2], "iao_charge": -0.05, "iao_charge_in_the_clean_stack": -0.85}, {"atom": "N61", "bonds_angstrom": {"N63": 1.44, "Ga88": 1.996, "Ga76": 2.032, "Ga46": 2.119}, "bond_angles_degrees": [100.3, 100.3, 101.0, 108.2, 119.6, 124.6], "iao_charge": -0.52, "iao_charge_in_the_clean_stack": -0.86}, {"atom": "N62", "bonds_angstrom": {"Ga80": 1.845, "Ga47": 1.861, "Ga83": 1.863}, "bond_angles_degrees": [110.9, 113.6, 113.7], "iao_charge": -0.92, "iao_charge_in_the_clean_stack": -0.85}, {"atom": "N92", "bonds_angstrom": {"N63": 1.429, "Ga106": 1.987, "Ga108": 2.032, "Ga107": 2.175}, "bond_angles_degrees": [99.6, 104.7, 105.9, 108.5, 110.4, 126.4], "iao_charge": -0.51, "iao_charge_in_the_clean_stack": -0.85}, {"atom": "Ga48", "bonds_angstrom": {"N36": 1.87, "N32": 1.879, "N33": 1.89}, "bond_angles_degrees": [119.5, 119.7, 120.7], "iao_charge": 0.91, "iao_charge_in_the_clean_stack": 0.86}, {"atom": "Ga78", "bonds_angstrom": {"N73": 1.862, "N93": 1.866, "N64": 1.879}, "bond_angles_degrees": [114.8, 116.9, 117.3], "iao_charge": 0.89, "iao_charge_in_the_clean_stack": 0.86}, {"atom": "Ga81", "bonds_angstrom": {"N67": 1.864, "N68": 1.868, "N96": 1.879}, "bond_angles_degrees": [115.7, 118.4, 119.2], "iao_charge": 0.92, "iao_charge_in_the_clean_stack": 0.86}], "distances_across_the_defect_angstrom": {"N63–N92": 1.43, "N63–N61": 1.44, "N61–N92": 2.46, "N63–N62": 2.8, "N61–N62": 3.21, "N62–N92": 3.28}, "new_bonds_angstrom": {"N61–N63": 1.44, "N63–N92": 1.43}, "broken_bonds_angstrom": {"Ga48–N63": 3.95, "N63–Ga78": 2.99, "N63–Ga81": 3.68}, "largest_move_of_a_host_atom_angstrom": {"within 5 Å": 2.0, "beyond": 0.13}, "hirshfeld_spins": {"N63": 0.59, "N61": 0.09}, "hyperfine_couplings_MHz": [{"atom": "Ga107", "isotope": "Ga-69", "isotropic": 170.2, "principal_values": [156.7, 157.1, 196.7]}, {"atom": "Ga88", "isotope": "Ga-69", "isotropic": 170.3, "principal_values": [159.1, 160.7, 191.2]}, {"atom": "N63", "isotope": "N-14", "isotropic": 54.7, "principal_values": [16.5, 16.6, 131.2]}, {"atom": "N62", "isotope": "N-14", "isotropic": 6.8, "principal_values": [5.1, 5.1, 10.3]}], "localised_orbitals": [{"eV": -0.26, "spin": "up", "filling": 1.0, "share_on_the_near_atoms": 0.7, "largest_shares": {"N62": 0.31, "N63": 0.11, "N92": 0.09, "N61": 0.07}}, {"eV": -0.04, "spin": "down", "filling": 1.0, "share_on_the_near_atoms": 0.76, "largest_shares": {"N62": 0.59}}, {"eV": 0.14, "spin": "up", "filling": 1.0, "share_on_the_near_atoms": 0.81, "largest_shares": {"N62": 0.29, "N63": 0.25, "N92": 0.08, "N61": 0.07}}, {"eV": 2.49, "spin": "down", "filling": 0.0, "share_on_the_near_atoms": 0.57, "largest_shares": {"Ga78": 0.19, "Ga81": 0.16, "N63": 0.11, "Ga48": 0.06}}, {"eV": 2.5, "spin": "up", "filling": 0.0, "share_on_the_near_atoms": 0.53, "largest_shares": {"Ga81": 0.2, "Ga78": 0.18, "Ga48": 0.07, "N63": 0.06}}, {"eV": 2.85, "spin": "down", "filling": 0.0, "share_on_the_near_atoms": 0.8, "largest_shares": {"N63": 0.42, "N61": 0.07, "N92": 0.07}}], "included_correction_for_periodic_images_eV": 0.35, "near_atoms_angstrom": {"N63": [-0.52, 0.31, 0.31], "N61": [-1.59, -0.4, -0.34], "N92": [-0.26, 0.02, 1.69], "N62": [1.44, -1.4, -0.72], "Ga46": [-1.67, -0.46, -2.46], "Ga107": [1.27, -1.31, 2.47], "Ga108": [0.36, 1.77, 2.51], "Ga76": [-2.14, -2.31, 0.1], "Ga80": [3.06, -0.8, -0.07], "Ga83": [0.92, -3.05, -0.03], "N32": [0.04, -0.04, -3.21], "Ga47": [1.4, -1.31, -2.58], "Ga88": [-3.13, 0.8, 0.04], "Ga106": [-1.93, -0.54, 2.6], "Ga78": [-1.12, 3.23, 0.1], "Ga81": [2.53, 2.35, 0.04], "N96": [2.13, 2.28, 1.88], "Ga48": [0.47, 1.79, -3.21], "N67": [3.55, 0.99, -0.72], "N93": [-0.94, 3.08, 1.95], "N73": [-2.69, 2.55, -0.66], "N33": [-0.88, 3.1, -3.23], "N36": [2.27, 2.3, -3.27], "N64": [-0.44, 4.82, -0.64], "N68": [2.63, 4.06, -0.7]}}, "change of HSE06's formation energy in a cell of twice the area, eV": 0.13, "higher_forms_without_the_electronic_search": {"HSE06": [{"eV_higher": 0.11, "net_spin_moment_mu_B": 1, "new_bonds_angstrom": {"N61–N62": 1.44, "N62–N63": 1.43, "N62–N92": 1.42}, "broken_bonds_angstrom": {"Ga47–N62": 3.69, "N62–Ga80": 3.59, "N62–Ga83": 3.64}}], "r²SCAN": [{"eV_higher": 0.16, "net_spin_moment_mu_B": 1, "new_bonds_angstrom": {"N61–N62": 1.45, "N62–N63": 1.45, "N62–N92": 1.45}, "broken_bonds_angstrom": {"Ga47–N62": 3.66, "N62–Ga80": 3.55, "N62–Ga83": 3.6}}, {"eV_higher": 0.21, "net_spin_moment_mu_B": 1, "new_bonds_angstrom": {"N61–N63": 1.45, "N62–N63": 1.45, "N63–N92": 1.45}, "broken_bonds_angstrom": {"Ga48–N63": 3.64, "N63–Ga78": 3.53, "N63–Ga81": 3.59}}, {"eV_higher": 0.25, "net_spin_moment_mu_B": 1, "new_bonds_angstrom": {"N61–N92": 1.46, "N62–N92": 1.45, "N63–N92": 1.44}, "broken_bonds_angstrom": {"N92–Ga106": 3.53, "N92–Ga107": 3.54, "N92–Ga108": 3.53}}, {"eV_higher": 0.29, "net_spin_moment_mu_B": 1, "new_bonds_angstrom": {"N61–N63": 1.54, "N62–N63": 1.56, "N63–N92": 1.59}, "broken_bonds_angstrom": {"Ga48–N63": 3.57, "N63–Ga78": 3.4, "N63–Ga81": 3.47}}, {"eV_higher": 0.51, "net_spin_moment_mu_B": 1, "new_bonds_angstrom": {"N61–N63": 1.24}, "broken_bonds_angstrom": {"N61–Ga76": 3.41, "N63–Ga81": 3.34}}]}}, {"charge": "+1", "formation_energy_eV": {"HSE06": 7.14, "HISS": 6.73, "r²SCAN": 7.4}, "in_HSE06": {"net_spin_moment_mu_B": 0, "atoms": [{"atom": "N63", "bonds_angstrom": {"Ga81": 1.929, "Ga78": 1.93, "Ga48": 1.951}, "bond_angles_degrees": [114.6, 115.8, 115.9], "iao_charge": -0.58, "iao_charge_in_the_clean_stack": -0.85}, {"atom": "N61", "bonds_angstrom": {"Ga88": 1.927, "Ga76": 1.933, "Ga46": 1.94}, "bond_angles_degrees": [113.4, 115.3, 117.5], "iao_charge": -0.58, "iao_charge_in_the_clean_stack": -0.86}, {"atom": "N62", "bonds_angstrom": {"Ga80": 1.927, "Ga83": 1.939, "Ga47": 1.947}, "bond_angles_degrees": [114.7, 116.4, 116.5], "iao_charge": -0.58, "iao_charge_in_the_clean_stack": -0.85}, {"atom": "N92", "bonds_angstrom": {"Ga106": 1.946, "Ga108": 1.948, "Ga107": 1.951}, "bond_angles_degrees": [116.4, 116.8, 117.0], "iao_charge": -0.58, "iao_charge_in_the_clean_stack": -0.85}], "distances_across_the_defect_angstrom": {"N63–N61": 3.61, "N61–N92": 3.61, "N61–N62": 3.62, "N63–N62": 3.63, "N63–N92": 3.66, "N62–N92": 3.67}, "largest_move_of_a_host_atom_angstrom": {"within 5 Å": 0.29, "beyond": 0.04}, "hirshfeld_spins": {"N63": -0.76, "N61": -0.76, "N62": 0.76, "N92": 0.75}, "localised_orbitals": [{"eV": 1.25, "spin": "down", "filling": 0.0, "share_on_the_near_atoms": 0.79, "largest_shares": {"N92": 0.45, "N62": 0.24}}, {"eV": 1.31, "spin": "up", "filling": 0.0, "share_on_the_near_atoms": 0.82, "largest_shares": {"N61": 0.4, "N63": 0.3}}, {"eV": 1.69, "spin": "down", "filling": 0.0, "share_on_the_near_atoms": 0.82, "largest_shares": {"N62": 0.47, "N92": 0.25}}], "included_correction_for_periodic_images_eV": 0.11, "near_atoms_angstrom": {"N61": [-2.01, -0.58, -0.69], "N63": [0.49, 2.02, -0.75], "N62": [1.5, -1.46, -0.75], "N92": [-0.02, 0.0, 2.26], "N32": [-0.02, -0.02, -3.19], "Ga46": [-1.79, -0.51, -2.62], "Ga80": [3.13, -0.73, -0.01], "Ga81": [2.25, 2.31, -0.02], "Ga78": [-0.93, 3.09, 0.0], "Ga83": [0.86, -3.11, 0.03], "Ga108": [0.45, 1.86, 2.61], "Ga76": [-2.23, -2.35, 0.05], "Ga107": [1.37, -1.33, 2.63], "Ga88": [-3.14, 0.81, 0.0], "Ga106": [-1.86, -0.53, 2.61], "Ga48": [0.44, 1.8, -2.69], "Ga47": [1.34, -1.29, -2.69]}}, "change of HSE06's formation energy in a cell of twice the area, eV": 0.0, "higher_forms_without_the_electronic_search": {"HSE06": [{"eV_higher": 0.05, "net_spin_moment_mu_B": 4}], "r²SCAN": [{"eV_higher": 0.06, "net_spin_moment_mu_B": 4}, {"eV_higher": 0.52, "net_spin_moment_mu_B": 0, "new_bonds_angstrom": {"N61–N63": 1.4, "N63–N92": 1.37}, "broken_bonds_angstrom": {"Ga48–N63": 3.5, "N63–Ga78": 3.05, "N63–Ga81": 3.42}}, {"eV_higher": 0.61, "net_spin_moment_mu_B": 0, "new_bonds_angstrom": {"N61–N63": 1.55, "N62–N63": 1.56, "N63–N92": 1.6}, "broken_bonds_angstrom": {"Ga48–N63": 3.39, "N63–Ga78": 3.3, "N63–Ga81": 3.36}}, {"eV_higher": 0.69, "net_spin_moment_mu_B": 0, "new_bonds_angstrom": {"Ga46–Ga88": 2.83, "N61–N62": 1.56, "N61–N63": 1.55, "N61–N92": 1.62}, "broken_bonds_angstrom": {"Ga46–N61": 3.3, "N61–Ga76": 3.37, "N61–Ga88": 3.3}}, {"eV_higher": 0.74, "net_spin_moment_mu_B": 0, "new_bonds_angstrom": {"N61–N63": 1.24}, "broken_bonds_angstrom": {"N61–Ga76": 3.4, "N63–Ga81": 3.34}}, {"eV_higher": 1.28, "net_spin_moment_mu_B": 2, "new_bonds_angstrom": {"N63–N92": 1.26}, "broken_bonds_angstrom": {"N92–Ga106": 3.47, "N92–Ga107": 3.53, "N92–Ga108": 3.07}}, {"eV_higher": 1.41, "net_spin_moment_mu_B": 0}, {"eV_higher": 2.18, "net_spin_moment_mu_B": 0, "new_bonds_angstrom": {"N62–N69": 1.67}, "broken_bonds_angstrom": {"N69–Ga82": 3.03}}]}}, {"charge": "0", "formation_energy_eV": {"HSE06": 7.83, "HISS": 7.94, "r²SCAN": 7.45}, "in_HSE06": {"net_spin_moment_mu_B": 3, "atoms": [{"atom": "N63", "bonds_angstrom": {"Ga78": 1.923, "Ga81": 1.923, "Ga48": 1.936}, "bond_angles_degrees": [114.8, 115.5, 116.2], "iao_charge": -0.59, "iao_charge_in_the_clean_stack": -0.85}, {"atom": "N61", "bonds_angstrom": {"Ga88": 1.918, "Ga76": 1.925, "Ga46": 1.926}, "bond_angles_degrees": [113.6, 115.4, 117.0], "iao_charge": -0.6, "iao_charge_in_the_clean_stack": -0.86}, {"atom": "N62", "bonds_angstrom": {"Ga80": 1.92, "Ga83": 1.931, "Ga47": 1.935}, "bond_angles_degrees": [115.0, 116.1, 116.8], "iao_charge": -0.59, "iao_charge_in_the_clean_stack": -0.85}, {"atom": "N92", "bonds_angstrom": {"Ga106": 1.885, "Ga108": 1.888, "Ga107": 1.889}, "bond_angles_degrees": [113.6, 113.9, 114.3], "iao_charge": -0.85, "iao_charge_in_the_clean_stack": -0.85}], "distances_across_the_defect_angstrom": {"N61–N92": 3.46, "N63–N92": 3.53, "N62–N92": 3.53, "N63–N61": 3.59, "N61–N62": 3.61, "N63–N62": 3.62}, "largest_move_of_a_host_atom_angstrom": {"within 5 Å": 0.27, "beyond": 0.04}, "hirshfeld_spins": {"N63": 0.73, "N62": 0.73, "N61": 0.72, "N92": 0.2}, "hyperfine_couplings_MHz": [{"atom": "N63", "isotope": "N-14", "isotropic": 12.1, "principal_values": [-0.6, -0.6, 37.4]}, {"atom": "N61", "isotope": "N-14", "isotropic": 12.3, "principal_values": [-0.2, -0.1, 37.3]}, {"atom": "N62", "isotope": "N-14", "isotropic": 11.9, "principal_values": [-0.8, -0.7, 37.2]}, {"atom": "N92", "isotope": "N-14", "isotropic": 8.4, "principal_values": [4.8, 4.9, 15.6]}], "localised_orbitals": [{"eV": -0.28, "spin": "up", "filling": 1.0, "share_on_the_near_atoms": 0.59, "largest_shares": {"N92": 0.51}}, {"eV": 0.31, "spin": "down", "filling": 1.0, "share_on_the_near_atoms": 0.75, "largest_shares": {"N92": 0.51}}, {"eV": 1.61, "spin": "down", "filling": 0.0, "share_on_the_near_atoms": 0.83, "largest_shares": {"N61": 0.2, "N62": 0.19, "N92": 0.17, "N63": 0.17}}, {"eV": 2.03, "spin": "down", "filling": 0.0, "share_on_the_near_atoms": 0.83, "largest_shares": {"N61": 0.36, "N63": 0.21, "N62": 0.17}}, {"eV": 2.13, "spin": "down", "filling": 0.0, "share_on_the_near_atoms": 0.82, "largest_shares": {"N62": 0.32, "N63": 0.3, "N61": 0.1}}], "included_correction_for_periodic_images_eV": 0.0, "near_atoms_angstrom": {"N92": [-0.01, -0.01, 2.1], "N61": [-2.0, -0.58, -0.68], "N63": [0.48, 2.02, -0.75], "N62": [1.5, -1.46, -0.74], "Ga108": [0.43, 1.77, 2.56], "Ga107": [1.31, -1.27, 2.58], "Ga106": [-1.77, -0.5, 2.57], "Ga46": [-1.78, -0.51, -2.6], "N32": [-0.01, -0.02, -3.19], "Ga80": [3.12, -0.73, 0.0], "Ga81": [2.24, 2.3, -0.01], "Ga83": [0.87, -3.1, 0.04], "Ga78": [-0.92, 3.08, 0.02], "Ga76": [-2.21, -2.34, 0.06], "Ga88": [-3.13, 0.81, 0.01], "Ga48": [0.44, 1.79, -2.67], "Ga47": [1.34, -1.29, -2.67]}}, "change of HSE06's formation energy in a cell of twice the area, eV": -0.01, "higher_forms_without_the_electronic_search": {"HSE06": [{"eV_higher": 0.08, "net_spin_moment_mu_B": 1}], "r²SCAN": [{"eV_higher": 0.14, "net_spin_moment_mu_B": 1}]}}, {"charge": "−1", "formation_energy_eV": {"HSE06": 9.14, "HISS": 9.68, "r²SCAN": 8.3}, "in_HSE06": {"net_spin_moment_mu_B": 2, "atoms": [{"atom": "N63", "bonds_angstrom": {"Ga81": 1.922, "Ga78": 1.922, "Ga48": 1.931}, "bond_angles_degrees": [115.7, 116.0, 116.5], "iao_charge": -0.58, "iao_charge_in_the_clean_stack": -0.85}, {"atom": "N61", "bonds_angstrom": {"Ga46": 1.854, "Ga88": 1.859, "Ga76": 1.864}, "bond_angles_degrees": [110.9, 112.3, 113.2], "iao_charge": -0.9, "iao_charge_in_the_clean_stack": -0.86}, {"atom": "N62", "bonds_angstrom": {"Ga80": 1.919, "Ga83": 1.929, "Ga47": 1.93}, "bond_angles_degrees": [115.8, 116.5, 116.9], "iao_charge": -0.58, "iao_charge_in_the_clean_stack": -0.85}, {"atom": "N92", "bonds_angstrom": {"Ga108": 1.858, "Ga107": 1.859, "Ga106": 1.864}, "bond_angles_degrees": [115.5, 116.1, 116.5], "iao_charge": -0.91, "iao_charge_in_the_clean_stack": -0.85}], "distances_across_the_defect_angstrom": {"N61–N92": 3.46, "N63–N61": 3.49, "N61–N62": 3.51, "N63–N92": 3.62, "N62–N92": 3.62, "N63–N62": 3.64}, "largest_move_of_a_host_atom_angstrom": {"within 5 Å": 0.29, "beyond": 0.06}, "hirshfeld_spins": {"N63": 0.75, "N62": 0.74}, "hyperfine_couplings_MHz": [{"atom": "N63", "isotope": "N-14", "isotropic": 18.5, "principal_values": [-1.0, -0.9, 57.5]}, {"atom": "N62", "isotope": "N-14", "isotropic": 18.3, "principal_values": [-1.2, -1.1, 57.0]}, {"atom": "N61", "isotope": "N-14", "isotropic": 4.6, "principal_values": [2.9, 3.1, 7.7]}, {"atom": "N66", "isotope": "N-14", "isotropic": 2.6, "principal_values": [1.4, 1.4, 5.0]}], "localised_orbitals": [{"eV": 0.43, "spin": "up", "filling": 1.0, "share_on_the_near_atoms": 0.71, "largest_shares": {"N61": 0.31, "N92": 0.28}}, {"eV": 0.44, "spin": "down", "filling": 1.0, "share_on_the_near_atoms": 0.72, "largest_shares": {"N92": 0.3, "N61": 0.26}}, {"eV": 0.81, "spin": "up", "filling": 1.0, "share_on_the_near_atoms": 0.76, "largest_shares": {"N92": 0.37, "N61": 0.3}}, {"eV": 1.0, "spin": "down", "filling": 1.0, "share_on_the_near_atoms": 0.78, "largest_shares": {"N61": 0.34, "N92": 0.34}}, {"eV": 2.2, "spin": "down", "filling": 0.0, "share_on_the_near_atoms": 0.83, "largest_shares": {"N62": 0.34, "N63": 0.31}}, {"eV": 2.52, "spin": "down", "filling": 0.0, "share_on_the_near_atoms": 0.82, "largest_shares": {"N63": 0.38, "N62": 0.34}}], "included_correction_for_periodic_images_eV": 0.1, "near_atoms_angstrom": {"N61": [-1.87, -0.54, -0.65], "N92": [0.01, 0.0, 2.2], "N63": [0.49, 2.03, -0.75], "N62": [1.51, -1.46, -0.75], "Ga46": [-1.79, -0.51, -2.5], "Ga106": [-1.75, -0.5, 2.55], "Ga76": [-2.2, -2.25, 0.02], "Ga88": [-3.06, 0.74, -0.02], "Ga108": [0.43, 1.77, 2.58], "Ga107": [1.31, -1.27, 2.6], "N32": [-0.02, -0.02, -3.2], "Ga80": [3.12, -0.73, 0.0], "Ga81": [2.24, 2.3, 0.0], "Ga83": [0.85, -3.09, 0.04], "Ga78": [-0.93, 3.08, 0.01], "Ga48": [0.43, 1.78, -2.67], "Ga47": [1.33, -1.29, -2.67]}}, "change of HSE06's formation energy in a cell of twice the area, eV": 0.02, "higher_forms_without_the_electronic_search": {"r²SCAN": [{"eV_higher": 0.62, "net_spin_moment_mu_B": 0}]}}, {"charge": "−2", "formation_energy_eV": {"HSE06": 10.89, "HISS": 11.91, "r²SCAN": 9.56}, "in_HSE06": {"net_spin_moment_mu_B": 1, "atoms": [{"atom": "N63", "bonds_angstrom": {"Ga81": 1.846, "Ga48": 1.853, "Ga78": 1.853}, "bond_angles_degrees": [112.9, 113.2, 113.5], "iao_charge": -0.91, "iao_charge_in_the_clean_stack": -0.85}, {"atom": "N61", "bonds_angstrom": {"Ga76": 1.847, "Ga46": 1.848, "Ga88": 1.85}, "bond_angles_degrees": [110.8, 113.4, 115.0], "iao_charge": -0.91, "iao_charge_in_the_clean_stack": -0.86}, {"atom": "N62", "bonds_angstrom": {"Ga80": 1.916, "Ga47": 1.926, "Ga83": 1.927}, "bond_angles_degrees": [115.4, 117.2, 117.4], "iao_charge": -0.58, "iao_charge_in_the_clean_stack": -0.85}, {"atom": "N92", "bonds_angstrom": {"Ga107": 1.849, "Ga106": 1.853, "Ga108": 1.856}, "bond_angles_degrees": [117.9, 118.5, 119.1], "iao_charge": -0.92, "iao_charge_in_the_clean_stack": -0.85}], "distances_across_the_defect_angstrom": {"N63–N61": 3.43, "N61–N62": 3.53, "N63–N62": 3.54, "N61–N92": 3.58, "N63–N92": 3.64, "N62–N92": 3.74}, "largest_move_of_a_host_atom_angstrom": {"within 5 Å": 0.37, "beyond": 0.08}, "hirshfeld_spins": {"N62": 0.74}, "hyperfine_couplings_MHz": [{"atom": "N62", "isotope": "N-14", "isotropic": 37.0, "principal_values": [-1.9, -1.8, 114.8]}, {"atom": "Ga80", "isotope": "Ga-69", "isotropic": -106.4, "principal_values": [-107.9, -107.0, -104.3]}, {"atom": "Ga83", "isotope": "Ga-69", "isotropic": -106.7, "principal_values": [-107.9, -107.5, -104.7]}, {"atom": "Ga47", "isotope": "Ga-69", "isotropic": -100.7, "principal_values": [-105.6, -102.2, -94.4]}], "localised_orbitals": [{"eV": 1.21, "spin": "up", "filling": 1.0, "share_on_the_near_atoms": 0.74, "largest_shares": {"N92": 0.38, "N61": 0.15, "N63": 0.14}}, {"eV": 1.25, "spin": "down", "filling": 1.0, "share_on_the_near_atoms": 0.74, "largest_shares": {"N92": 0.39, "N61": 0.15, "N63": 0.12}}, {"eV": 1.31, "spin": "up", "filling": 1.0, "share_on_the_near_atoms": 0.79, "largest_shares": {"N63": 0.36, "N61": 0.31}}, {"eV": 1.39, "spin": "down", "filling": 1.0, "share_on_the_near_atoms": 0.8, "largest_shares": {"N63": 0.37, "N61": 0.31}}, {"eV": 2.74, "spin": "down", "filling": 0.0, "share_on_the_near_atoms": 0.82, "largest_shares": {"N62": 0.68}}], "included_correction_for_periodic_images_eV": 0.4, "near_atoms_angstrom": {"N61": [-1.9, -0.56, -0.64], "N63": [0.48, 1.92, -0.71], "N62": [1.51, -1.47, -0.75], "N92": [0.0, -0.02, 2.34], "Ga46": [-1.77, -0.51, -2.49], "Ga78": [-0.85, 3.01, -0.03], "Ga108": [0.44, 1.77, 2.55], "Ga88": [-3.06, 0.74, -0.03], "Ga48": [0.44, 1.79, -2.55], "Ga81": [2.16, 2.3, -0.04], "Ga106": [-1.77, -0.51, 2.56], "Ga76": [-2.21, -2.26, 0.02], "Ga107": [1.32, -1.28, 2.6], "Ga80": [3.11, -0.71, -0.01], "N32": [-0.02, -0.02, -3.2], "Ga83": [0.85, -3.09, 0.04], "Ga47": [1.32, -1.27, -2.66]}}, "change of HSE06's formation energy in a cell of twice the area, eV": 0.08}, {"charge": "−3", "formation_energy_eV": {"HSE06": 13.04, "HISS": 14.53, "r²SCAN": 11.24}, "in_HSE06": {"net_spin_moment_mu_B": 0, "atoms": [{"atom": "N63", "bonds_angstrom": {"Ga78": 1.841, "Ga81": 1.841, "Ga48": 1.847}, "bond_angles_degrees": [112.7, 114.4, 115.1], "iao_charge": -0.92, "iao_charge_in_the_clean_stack": -0.85}, {"atom": "N61", "bonds_angstrom": {"Ga88": 1.839, "Ga76": 1.843, "Ga46": 1.844}, "bond_angles_degrees": [111.7, 112.8, 116.7], "iao_charge": -0.92, "iao_charge_in_the_clean_stack": -0.86}, {"atom": "N62", "bonds_angstrom": {"Ga80": 1.839, "Ga47": 1.847, "Ga83": 1.847}, "bond_angles_degrees": [113.5, 114.7, 115.7], "iao_charge": -0.92, "iao_charge_in_the_clean_stack": -0.85}, {"atom": "N92", "bonds_angstrom": {"Ga106": 1.857, "Ga107": 1.86, "Ga108": 1.86, "Ga137": 2.341}, "bond_angles_degrees": [87.6, 87.7, 88.3, 119.4, 119.8, 120.4], "iao_charge": -0.92, "iao_charge_in_the_clean_stack": -0.85}], "distances_across_the_defect_angstrom": {"N63–N61": 3.46, "N61–N62": 3.5, "N63–N62": 3.5, "N61–N92": 3.71, "N63–N92": 3.78, "N62–N92": 3.8}, "new_bonds_angstrom": {"N92–Ga137": 2.34}, "largest_move_of_a_host_atom_angstrom": {"within 5 Å": 0.52, "beyond": 0.12}, "localised_orbitals": [{"eV": 0.91, "spin": "both", "filling": 1.0, "share_on_the_near_atoms": 0.66, "largest_shares": {"N92": 0.29, "N62": 0.1, "N61": 0.1, "N63": 0.09}}, {"eV": 1.39, "spin": "both", "filling": 1.0, "share_on_the_near_atoms": 0.71, "largest_shares": {"N92": 0.3, "N62": 0.12, "N61": 0.12, "N63": 0.1}}, {"eV": 1.71, "spin": "both", "filling": 1.0, "share_on_the_near_atoms": 0.81, "largest_shares": {"N61": 0.31, "N63": 0.24, "N62": 0.14}}, {"eV": 1.83, "spin": "both", "filling": 1.0, "share_on_the_near_atoms": 0.77, "largest_shares": {"N62": 0.3, "N63": 0.23, "N61": 0.13}}], "included_correction_for_periodic_images_eV": 0.91, "near_atoms_angstrom": {"N61": [-1.93, -0.55, -0.63], "N63": [0.47, 1.95, -0.7], "N62": [1.46, -1.41, -0.71], "N92": [-0.01, -0.01, 2.5], "Ga46": [-1.75, -0.51, -2.47], "Ga48": [0.44, 1.77, -2.54], "Ga81": [2.15, 2.27, -0.05], "Ga80": [3.05, -0.76, -0.04], "Ga76": [-2.19, -2.26, 0.02], "Ga47": [1.33, -1.28, -2.55], "Ga78": [-0.86, 3.03, -0.02], "Ga108": [0.44, 1.79, 2.56], "Ga83": [0.89, -3.02, -0.01], "Ga88": [-3.07, 0.75, -0.02], "Ga106": [-1.79, -0.51, 2.56], "Ga107": [1.34, -1.3, 2.58], "N32": [-0.02, -0.02, -3.2], "Ga137": [-0.02, -0.01, 4.84]}}, "change of HSE06's formation energy in a cell of twice the area, eV": 0.1}], "to_add_to_HSE06's_formation_energies_eV": {"with Ga from GaN that is in equilibrium with the element N": -1.12}, "agreement_of_the_functionals": {"formation_energies_of_one_sign": "8 of 8"}, "run_times": ["r²SCAN relaxation in our DFT code, 65 runs (274 to 275 atoms): 80 to 1,330 s each on 16 vCPUs (AMD EPYC, AMD EPYC 9755, Intel Xeon).", "search of the defect's forms with the learned potential PET-MAD, 2 runs (274 atoms): 415 to 435 s each on 16 vCPUs (AMD EPYC).", "r²SCAN single point with a search for lower states in our DFT code, 10 runs (274 to 275 atoms): 134 to 1,598 s each on 16 vCPUs (AMD EPYC, AMD EPYC 9755, Intel Xeon).", "r²SCAN rough single points on the proposed forms in our DFT code, 4 runs (274 atoms): 226 to 473 s each on 16 vCPUs (Intel Xeon).", "relaxations with a learned potential, and not DFT, 16 runs (274 atoms): 8 to 16 s each on one shared H100.", "HSE06 relaxation in our DFT code, 5 runs (274 to 275 atoms): 426 to 1,297 s each on 16 vCPUs (AMD EPYC, Intel Xeon, Intel Xeon 6975P-C).", "HSE06 single point with a search for lower states in our DFT code (275 atoms): 43 s on one H200.", "HSE06 relaxation in our DFT code, 9 runs (274 atoms): 451 to 1,498 s each on 32 vCPUs (AMD EPYC, Intel Xeon).", "HSE06 single point with a search for lower states in our DFT code, 8 runs (274 atoms): 791 to 6,989 s each on 32 vCPUs (AMD EPYC, Intel Xeon).", "HISS single point with a search for lower states in our DFT code, 9 runs (274 to 275 atoms): 55 to 113 s each on one H100.", "TASK single point with a search for lower states in our DFT code, 8 runs (274 atoms): 13 to 34 s each on one H100.", "TASK single point with a search for lower states in our DFT code (275 atoms): 131 s on 16 vCPUs (AMD EPYC).", "HSE06 single point with a search for lower states in our DFT code, 13 runs (274 atoms): 39 to 193 s each on one H100.", "HSE06 relaxation in our DFT code (550 atoms): 34 s on one H200.", "HSE06 relaxation in our DFT code, 8 runs (549 atoms): 46 to 105 s each on one H100."]}